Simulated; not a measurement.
{"formula": "Y2Cu3Ga", "space_group": "Imm2", "property": "optical response and colour of a metal", "method": {"name": "r²SCAN", "program": "dft", "known_error": "In our tests on 21 metals, its reflectance near 633 nm missed the measured one by 4 percentage points in the median, but by 19 to 28 in copper, TiN and AuAl₂, and in an earlier test by 38 in VN."}, "notes": ["The spectrum is that of independent particles, without local fields or spin–orbit coupling. The free electrons' damping isn't calculated, but taken as 0.1 eV. The transitions between bands are smeared by 0.1 eV, and their lifetimes, which would smooth peaks and dips, are left out.", "A reflectance is a flat surface's at normal incidence, and the colour is that of its mirror reflection in daylight. They and ε are means over polarisations. The film is free-standing and has that mean ε, and the sunlight is AM1.5G. The sphere is far smaller than the wavelength, and a value for a range is a mean over photon energy.", "r²SCAN puts the filled d bands of Cu too high, so any transitions from them begin too low, in a true metal by some tenths of an eV.", "The lowest plasmon is taken as the first energy at which ε₁ rises through zero with an ε₂ under 2, or under 5 if that zero is sharp. The strongest peak of energy loss can lie far higher. Over 8 eV ε₁ often grazes zero, so the plasmon can be many eV wide, and another zero could have counted. Its energy hasn't been tested against measurement."], "structure": {"cell": {"a": 3.825, "b": 4.076, "c": 14.786}, "sites": [["Y", "2a", 0, 0, 0], ["Y", "2b", 0, 0.5, 0.2579], ["Cu", "2a", 0, 0, 0.4243], ["Cu", "2a", 0, 0, 0.5861], ["Cu", "2b", 0, 0.5, 0.8326], ["Ga", "2b", 0, 0.5, 0.6679]], "relaxed_in": "r²SCAN", "starting_structure": "a calculated one from the Alexandria database"}, "values": {"unscreened_plasma_energy_of_free_electrons_eV": 4.57, "least_unscreened_plasma_energy_over_polarisations_eV": 4.16, "polarisation_of_plasmon_and_onset": "along a", "lowest_plasmon_eV": 13.0, "interband_onset_eV": null, "reflectance_percent": {"450 nm": 41, "550 nm": 65, "633 nm": 69, "650 nm": 70}, "permittivity_at_633_nm": {"ε1": -9.5, "ε2": 10}, "interband_ε2": {"0.5 eV": 104, "0.75 eV": 60, "1 eV": 33, "1.25 eV": 22, "1.5 eV": 17, "2 eV": 9.6, "3 eV": 6.0, "5 eV": 6.6}, "plasmonic_quality_−ε1/ε2_at_633_nm": 0.95, "colour_CIELAB": {"L*": 84, "a*": -4, "b*": 20, "C*": 21}, "sunlight_absorbed_by_an_opaque_piece_percent": 32, "daylight_through_a_10_nm_film_percent": 42, "width_of_hyperbolic_range_eV": 0.0, "absorption_of_a_small_sphere_in_water_um2_per_um3": {"400 to 700 nm": 33, "700 to 1350 nm": 4.3}, "mean_interband_ε2_from_800_to_2500_nm": 42}, "ground_state": {"method": "r²SCAN", "program": "dft", "energy_above_hull_meV_per_atom": 67, "magnetic_order": "none"}, "notes_on_the_results": {"notes": ["The free electrons' plasma energy is 4.57 eV (4.8 along a, 4.7 along b and 4.2 along c). The plasmon is given for light polarised along a, where the crystal conducts best. With the transitions between bands, the lowest plasmon lies at 13.00 eV, where that polarisation's ε₁ rises through zero and ε₂, with the free electrons' part, is 0.55.", "Up to 8 eV, the mean ε₂ of the transitions between bands has a local peak of 7.5 at 4.3 eV. For light polarised along a, the ε₂ of the transitions between bands is already over 1 at 0.3 eV, the lowest energy that is looked at, so no onset is given. A clear window, in which it stays under 1 just above the plasmon, is looked for only where the plasmon lies under 5 eV.", "At 633 nm, by axis, ε is −8.1 + 14i along a, −8.3 + 9.8i along b and −12 + 6.0i along c. Depending on the polarisation, it reflects 62% along a, 64% along b and 79% along c, a contrast of 17 points.", "Between 0.5 and 5 eV, a small sphere of it in water absorbs with its most prominent peak at 2.57 eV, where its cross-section for each volume is 50 μm² per μm³ and ε is −2.5 + 3.9i for the polarisation that absorbs most. By 5 eV that cross-section has risen further, to 73. The sphere's plasmon needs ε₁ near −3.5 and a small ε₂.", "From 2.87 eV to 4.64 eV, ε₁ is negative for one polarisation and positive for another. But to count as hyperbolic it has to be larger in size than ε₂ in both, and no such range is 0.05 eV wide. Within that stretch it comes nearest at 3.51 eV, where ε is −2.0 + 6.2i along a, −0.21 + 8.0i along b and 1.8 + 5.6i along c.", "The remaining notes are on the crystal's structure and ground state.", "Another structure of this formula, one from Alexandria in space group Fmmm, lies 29 meV per atom below the crystal."]}, "run_times": {"this_property": ["r²SCAN single point with independent-particle optics (6 atoms, 512 k-points, 93 bands, k·p interpolation between the k-points): 2.1 min on 4 vCPUs (Intel Xeon)."]}}